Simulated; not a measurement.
{"material": "CdCl₂ on GaSe, antiparallel", "series": ["One layer on GaSe, antiparallel, on a common lattice: the upper layer changes", "CdCl₂ on one layer, antiparallel, on a common lattice: the lower layer changes"], "method": "Plane-wave PAW DFT in VASP, with static nuclei and a dipole correction, for a free-standing stack. It's relaxed in r²SCAN+rVV10 at 480 eV and 12×12 k-points, and again in each of rev-vdW-DF2, optB86b-vdW and LDA, on that method's own lattice. The layers are strained to one lattice, at which their tensions cancel, so there is no moiré. HSE06-D3(BJ) gives single points on the r²SCAN+rVV10 structures, at 350 eV and 9×9 k-points. Levels are generalised Kohn–Sham ones, on the mesh and the lines of symmetry, or for HSE06 on its mesh and at the main method's edges and valleys. Spin–orbit coupling is left out unless it's named, and starts with spin were tried in r²SCAN+rVV10. Each layer's type of structure is assumed, and it may never have been made in that form. The whole upper layer is shifted along the cell's long diagonal, and at each shift only its mean place in the plane is held. Each stacking keeps its symmetry, which in the hollows is threefold. Barriers and stresses are read from a Fourier series through those energies and slopes. Real bilayers switch by moving their walls, so the barrier gives no coercive field. The FFT grids are set by hand, so that compared runs share them, and VASP warns wherever one is under its accurate size.", "definitions": "In the eclipsed stacking the facing anions lie over each other, and the hollow ones are a third and two thirds of the cell's long diagonal from it. A stacking's letters are its planes' sites from the bottom, with capitals for the anions and a space between layers. Two layers are parallel if the sites run the same way from the first plane of each to its second. The binding energy is against the layers alone on the same lattice, per area of one interface, and a spacing is between the facing planes of atoms. The potential's step is the electrostatic potential in the vacuum above less that below, and so is positive where the dipole points up. An electron's vacuum level is that much higher below than above. The polarisation is the dipole per area, which is ε₀ times the step. The moved electrons are those that cross the middle of a gap as the layers are put together.", "known_errors": ["Against measurements, r²SCAN+rVV10's mean absolute error, as a share of their mean, is 16% for the steps of BN's and four dichalcogenides' parallel stacks of 2 to 6 layers (chiefly Wang et al., arXiv:2108.07659, and Cao et al., arXiv:2407.20303; 14 values, mostly too low; 18% in changes between like cases, with 13 of 16 the right way; mark met); 2.8% for a BN bilayer's steps up to 1.7 GPa (arXiv:2609.30491; 5 values, mostly too high; 13% in changes between like cases, with 10 of 10 the right way; mark met); 6% for the splittings at K between the layers of WSe₂ (2 values; 36% in changes between like cases, with 1 of 1 the right way; mark met); 7% for bilayers' shear modes (10 values, mostly too low; 29% in changes between like cases, with 4 of 4 the right way; mark met); 6% for their breathing modes (7 values, mostly too low; 48% in changes between like cases, with 5 of 5 the right way; mark met); 51% for a shear wall's width in WS₂ (Weston et al., arXiv:1911.12664, who don't define it; 1 value, too high; mark missed); 0.3% for hexagonal layers' lattice constants, against their bulk crystals' (11 values, mostly too high; 2.2% in changes between like cases, with 53 of 53 the right way; mark met); 1.6% for the distances between layers' middles, against their bulk crystals' (13 values, mostly too high; 3.4% in changes between like cases, with 67 of 67 the right way; mark met). The marks are our own, and were set beforehand.", "Barriers and binding energies weren't checked against measurements. In an early sample of these bilayers, the bridge's energy differs from the RPA's by 6% (40 cases, and 30% at worst) in r²SCAN+rVV10, and by 77% (40 cases, mostly above, and 124% at worst) in HSE06-D3(BJ). Neither the RPA nor HSE06-D3(BJ) has its own spacings, on which that energy depends steeply.", "The LDA has no long-range dispersion. Its binding energies in an early sample of bilayers differ from r²SCAN+rVV10's by 34% (144 cases, mostly below, and 50% at worst).", "In an early sample, Quantum ESPRESSO differs from VASP by 7% (47 cases, mostly below, and at worst −9.9 against +1.9 mV) in the step, and 11% (56 cases, mostly below, and 18% at worst) in the bridge's energy. Each such percentage is the sum of the differences' sizes over the sum of the values'. A later case can differ by more than the sample's worst.", "A Janus layer's own step differs between the codes through Quantum ESPRESSO's potentials, which were made for PBE. In one MoSSe layer its step is 11% under VASP's with PseudoDojo's and 5% over with SG15's, while harder potentials move VASP's by under 2%.", "Band edges and gaps weren't checked against measurements. These methods' gaps, HSE06's included, are usually under a free layer's quasiparticle gap."], "layers_from_the_bottom": [{"layer": "GaSe", "structure": "of GaSe's type", "r²SCAN+rVV10": {"own_lattice_constant_A": 3.751, "strain_percent": 0.48, "size_of_its_own_step_V": 0.0}}, {"layer": "CdCl₂", "structure": "octahedral (T)", "r²SCAN+rVV10": {"own_lattice_constant_A": 3.812, "strain_percent": -1.14, "size_of_its_own_step_V": 0.0}}], "symmetry": "The two hollow stackings aren't related by symmetry, so they can differ in energy, and their dipoles needn't be opposite.", "lattice_constant_A": {"r²SCAN+rVV10": 3.769, "rev-vdW-DF2": 3.798, "optB86b-vdW": 3.787, "LDA": 3.719}, "binding_energy_in_the_lower_hollow_meV_per_A2": {"r²SCAN+rVV10": 13.11, "LDA": 7.8}, "stackings": {"first hollow": {"sites": "AbbA BaC", "spacing_A": {"r²SCAN+rVV10": 3.176, "rev-vdW-DF2": 3.14, "optB86b-vdW": 3.135, "LDA": 3.018}, "potential's_step_mV": {"r²SCAN+rVV10": 44.2, "rev-vdW-DF2": 26.3, "optB86b-vdW": 33.5, "LDA": 50.7, "HSE06-D3(BJ)": 50.2}, "upward_force_left_on_the_upper_layer_eV_per_A_per_cell": {"HSE06-D3(BJ)": -0.046}, "electrons_moved_up_1e12_per_cm2": {"r²SCAN+rVV10": [-1.06]}, "shear_mode_of_rigid_layers_per_cm": {"r²SCAN+rVV10": 14.4, "rev-vdW-DF2": 13.9, "optB86b-vdW": 14.2, "LDA": 14.6}, "breathing_mode_of_rigid_layers_per_cm": {"r²SCAN+rVV10": 28.6, "rev-vdW-DF2": 28.4, "optB86b-vdW": 28.9, "LDA": 29.2}, "gap_eV": {"r²SCAN+rVV10": 2.215, "rev-vdW-DF2": 1.571, "rev-vdW-DF2 with spin–orbit coupling": 1.55, "optB86b-vdW": 1.651, "LDA": 1.802, "HSE06": 2.656}, "valence_and_conduction_edges_against_the_vacuum_above_eV": {"r²SCAN+rVV10": [-5.98, -3.765], "rev-vdW-DF2": [-5.946, -4.375], "rev-vdW-DF2 with spin–orbit coupling": [-5.922, -4.372], "optB86b-vdW": [-5.91, -4.259], "LDA": [-5.918, -4.116], "HSE06": [-6.235, -3.579]}, "their_places": {"r²SCAN+rVV10": ["0.21 of the way from Γ to K, with 97% and 3% on the layers from the bottom", "Γ, with 55% and 45% on the layers from the bottom"], "rev-vdW-DF2 with spin–orbit coupling": ["0.25 of the way from Γ to K, with 96% and 4% on the layers from the bottom", "Γ, with 53% and 47% on the layers from the bottom"], "HSE06": ["0.21 of the way from Γ to K, with 97% and 3% on the layers from the bottom", "Γ, with 58% and 42% on the layers from the bottom"]}}, "second hollow": {"sites": "AbbA CbA", "energy_over_the_first_hollow_meV_per_cell": {"r²SCAN+rVV10": 2.09, "rev-vdW-DF2": -1.52, "optB86b-vdW": -1.32, "LDA": 0.87, "HSE06-D3(BJ)": -1.85}, "spacing_A": {"r²SCAN+rVV10": 3.16, "rev-vdW-DF2": 3.093, "optB86b-vdW": 3.094, "LDA": 2.979}, "potential's_step_mV": {"r²SCAN+rVV10": 67.3, "rev-vdW-DF2": 48.5, "optB86b-vdW": 55.3, "LDA": 77.4, "HSE06-D3(BJ)": 72.8}, "upward_force_left_on_the_upper_layer_eV_per_A_per_cell": {"HSE06-D3(BJ)": -0.05}, "electrons_moved_up_1e12_per_cm2": {"r²SCAN+rVV10": [-1.62]}, "shear_mode_of_rigid_layers_per_cm": {"r²SCAN+rVV10": 14.4, "rev-vdW-DF2": 14.9, "optB86b-vdW": 15.1, "LDA": 15.3}, "breathing_mode_of_rigid_layers_per_cm": {"r²SCAN+rVV10": 27.4, "rev-vdW-DF2": 27.7, "optB86b-vdW": 28.1, "LDA": 27.9}, "gap_eV": {"r²SCAN+rVV10": 2.195, "rev-vdW-DF2": 1.549, "rev-vdW-DF2 with spin–orbit coupling": 1.529, "optB86b-vdW": 1.631, "LDA": 1.775, "HSE06": 2.639}, "valence_and_conduction_edges_against_the_vacuum_above_eV": {"r²SCAN+rVV10": [-5.951, -3.756], "rev-vdW-DF2": [-5.916, -4.367], "rev-vdW-DF2 with spin–orbit coupling": [-5.893, -4.364], "optB86b-vdW": [-5.881, -4.25], "LDA": [-5.881, -4.106], "HSE06": [-6.208, -3.568]}, "their_places": {"r²SCAN+rVV10": ["0.21 of the way from Γ to K, with 97% and 3% on the layers from the bottom", "Γ, with 53% and 47% on the layers from the bottom"], "rev-vdW-DF2 with spin–orbit coupling": ["0.25 of the way from Γ to K, with 96% and 4% on the layers from the bottom", "Γ, with 52% and 48% on the layers from the bottom"], "HSE06": ["0.21 of the way from Γ to K, with 97% and 3% on the layers from the bottom", "Γ, with 57% and 43% on the layers from the bottom"]}}, "bridge": {"sites": "midway between the hollows", "energy_over_the_first_hollow_meV_per_cell": {"r²SCAN+rVV10": 13.9, "LDA": 12.68, "HSE06-D3(BJ)": 15.52}, "spacing_A": {"r²SCAN+rVV10": 3.279, "LDA": 3.131}, "potential's_step_mV": {"r²SCAN+rVV10": 46.4, "LDA": 50.4, "HSE06-D3(BJ)": 53.7}, "upward_force_left_on_the_upper_layer_eV_per_A_per_cell": {"HSE06-D3(BJ)": -0.047}}, "eclipsed": {"sites": "AbbA AcB", "energy_over_the_first_hollow_meV_per_cell": {"r²SCAN+rVV10": 61.26, "optB86b-vdW": 62.97, "LDA": 48.87, "HSE06-D3(BJ)": 80.34}, "spacing_A": {"r²SCAN+rVV10": 3.808, "rev-vdW-DF2": 3.743, "optB86b-vdW": 3.723, "LDA": 3.677}, "potential's_step_mV": {"r²SCAN+rVV10": 13.2, "rev-vdW-DF2": 6.5, "optB86b-vdW": 15.4, "LDA": 10.8, "HSE06-D3(BJ)": 26.2}, "upward_force_left_on_the_upper_layer_eV_per_A_per_cell": {"HSE06-D3(BJ)": -0.049}}}, "sliding_between_the_hollows": {"change_in_the_step_from_the_first_to_the_second_mV": {"r²SCAN+rVV10": 23.1, "rev-vdW-DF2": 22.2, "optB86b-vdW": 21.8, "LDA": 26.7, "HSE06-D3(BJ)": 22.6}, "half_the_change_in_polarisation_pC_per_m": {"r²SCAN+rVV10": 0.102, "rev-vdW-DF2": 0.098, "optB86b-vdW": 0.096, "LDA": 0.118, "HSE06-D3(BJ)": 0.1}, "methods_agree_on_that_change's_sign": "yes", "methods_agree_on_the_lower_hollow": "no", "barrier_from_the_lower_hollow_meV_per_cell": {"r²SCAN+rVV10": 13.93, "LDA": 12.71}, "barrier_from_the_lower_hollow_meV_per_A2": {"r²SCAN+rVV10": 1.132, "LDA": 1.061}, "barrier_from_the_higher_hollow_meV_per_cell": {"r²SCAN+rVV10": 11.83, "LDA": 11.83}, "largest_shear_stress_out_of_the_lower_hollow_MPa": {"r²SCAN+rVV10": 257.0, "optB86b-vdW": 259.0, "LDA": 244.0}}, "r²SCAN+rVV10_along_the_long_diagonal": {"shift_from_the_eclipsed_stacking_A": [0.0, 1.088, 2.176, 2.72, 3.264, 3.808, 4.352, 5.44], "energy_meV_per_cell": [61.26, 39.03, 0.0, 7.6, 13.9, 9.18, 2.09, 39.67], "spacing_A": [3.808, 3.541, 3.176, 3.234, 3.279, 3.227, 3.16, 3.544], "potential's_step_mV": [13.2, 25.8, 44.2, 42.0, 46.4, 58.0, 67.3, 29.2]}, "r²SCAN+rVV10_structure_in_the_first_hollow": {"cell_A": [[3.264, -1.8845, 0.0], [3.264, 1.8845, 0.0], [0.0, 0.0, 25.0]], "fractional_positions": {"Se": "0.0000 0.0000 0.2834; 0.0000 0.0000 0.4730", "Ga": "0.3333 0.3333 0.3295; 0.3333 0.3333 0.4268", "Cl": "0.3333 0.3333 0.6000; 0.6667 0.6667 0.7179", "Cd": "0.0000 0.0000 0.6589"}}, "run_times": ["r²SCAN+rVV10 relaxation in VASP, 10 runs (3 to 4 atoms): 141 to 407 s each on 8 vCPUs (AMD EPYC, Intel Xeon).", "r²SCAN+rVV10 relaxation in VASP, 10 runs (4 to 7 atoms): 359 to 1,554 s each on 16 vCPUs (AMD EPYC, Intel Xeon).", "r²SCAN+rVV10 single point and bands in VASP, 2 runs (7 atoms): 326 to 403 s each on 32 vCPUs (AMD EPYC).", "r²SCAN+rVV10 single points in VASP, 2 runs (7 atoms): 607 to 1,065 s each on 16 vCPUs (AMD EPYC, Intel Xeon).", "rev-vdW-DF2 relaxation in VASP, 13 runs (3 to 7 atoms): 49 to 391 s each on 8 vCPUs (AMD EPYC, Intel Xeon).", "rev-vdW-DF2 relaxation in VASP, 5 runs (7 atoms): 346 to 542 s each on 16 vCPUs (AMD EPYC).", "rev-vdW-DF2 single point and bands in VASP, 2 runs (7 atoms): 142 to 278 s each on 16 vCPUs (AMD EPYC, Intel Xeon).", "rev-vdW-DF2 single point and bands with spin–orbit coupling in VASP, 2 runs (7 atoms): 489 to 803 s each on 32 vCPUs (AMD EPYC).", "rev-vdW-DF2 single points in VASP, 2 runs (7 atoms): 722 to 899 s each on 8 vCPUs (AMD EPYC).", "optB86b-vdW relaxation in VASP, 13 runs (3 to 7 atoms): 62 to 543 s each on 8 vCPUs (AMD EPYC, Intel Xeon).", "optB86b-vdW relaxation in VASP, 5 runs (7 atoms): 405 to 727 s each on 16 vCPUs (AMD EPYC, Intel Xeon).", "optB86b-vdW single point and bands in VASP, 2 runs (7 atoms): 117 to 152 s each on 16 vCPUs (AMD EPYC, Intel Xeon).", "optB86b-vdW single points in VASP, 2 runs (7 atoms): 474 to 481 s each on 8 vCPUs (AMD EPYC).", "LDA relaxation in VASP, 13 runs (3 to 7 atoms): 30 to 341 s each on 8 vCPUs (AMD EPYC, Intel Xeon).", "LDA relaxation in VASP, 5 runs (7 atoms): 292 to 553 s each on 16 vCPUs (AMD EPYC, Intel Xeon).", "LDA single point and bands in VASP, 2 runs (7 atoms): 152 to 278 s each on 16 vCPUs (AMD EPYC, Intel Xeon).", "LDA single points in VASP, 2 runs (7 atoms): 442 to 484 s each on 8 vCPUs (AMD EPYC).", "HSE06-D3(BJ) single point in VASP, 4 runs (7 atoms): 1,944 to 3,261 s each on 32 vCPUs (AMD EPYC, Intel Xeon).", "r²SCAN+rVV10 single points with spin in VASP, 2 runs (7 atoms): 852 to 1,062 s each on 16 vCPUs (AMD EPYC).", "r²SCAN+rVV10 single points of the layers, together and alone, in VASP, 2 runs (7 atoms): 405 to 480 s each on 16 vCPUs (AMD EPYC).", "r²SCAN+rVV10 relaxation in VASP (7 atoms): 542 s on 32 vCPUs (AMD EPYC)."]}